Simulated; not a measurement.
{"material": "amorphous SiO₂/largely crystalline HfO₂ with an oxide layer of 75% Ce and 25% Sc", "family": "dipole layers between amorphous silica and largely crystalline hafnia", "design": {"dopant": "Ce", "codopant": "Sc", "share": 25}, "added_cations_1e14_per_cm2": {"Ce": 5.44, "Sc": 1.81}, "method": "Learned potentials made this structure. NEP89 quenched the two films, and PET-MAD relaxed them, and then, with every mass set to 25 u, melted the middle of the stack at 5000 K, held it at 3200 K for 4.5 ps, cooled it to 1400 K in 9 ps and then to 100 K, and relaxed it. r²SCAN at 500 eV (PAW, Γ point, dipole correction) then relaxed it for up to 12 steps, towards 0.12 eV/Å. Atoms tagged 0 stayed where the potentials put them, and those tagged 2 moved as one body. The undoped stacks' and crystalline oxides' values were calculated beforehand in the DFT code, with the same PAW files. A threshold shift is the vacuum step of a blank, which is the same stack with a layer of HfO₂, less this stack's.", "check_against_measurements": "This method missed its check: for six elements, differences between mean shifts were 0.32 V off, where 0.25 was allowed and predicting no change gives 0.44. That supports a large change's direction, and not its size. The other quantities are unchecked. No measured shift was compared for Ce. Measured with Sc alone, in other stacks: −0.05 V for a whole film of its oxide, with fixed charge taken out (Adachi et al., ECS Transactions 11(4), 157, 2007).", "limits": "There is no silicon channel, gate metal or fixed charge, and the layer was put at the interface by hand. The potentials have no explicit long-range electrostatics. PET-MAD's energies favour large dipoles more than r²SCAN's do, so it probably exaggerates differences between layers. The slab's free faces can set its gap. The melt's height is fixed by an assumed volume for each oxide, which the added thickness mostly repeats.", "note": "This is one small glass. Its step scatters from glass to glass by 0.6 to 1.2 V, depending on the layer, so only the mean of many is a prediction. A state's shares are as the DFT code divides it among the atoms, and another division would give other shares.", "zero_of_the_shifts": "The blank only adds HfO₂ to HfO₂, which should shift nothing, yet its vacuum step lies 0.26 ± 0.05 V from that of the stack with no layer, for an unknown cause. So the zero of these shifts is unsure by about that much, and those from the blank were mostly more negative than the measured ones.", "threshold_shift_of_all_cells_V": {"mean": -0.376, "standard_error": 0.057, "cells": 125, "mean_from_the_stack_with_no_layer": -0.111}, "r2SCAN": {"vacuum_step_hafnia_less_silica_eV": -2.001, "slab_gap_eV": 1.575, "highest_filled_state_shares": {"O": 0.94, "Si": 0.03, "Hf": 0.0, "Sc": 0.0, "Ce": 0.03}, "lowest_empty_state_shares": {"O": 0.04, "Si": 0.0, "Hf": 0.0, "Sc": 0.0, "Ce": 0.96}, "threshold_shift_V": -0.384, "largest_force_left_eV_per_angstrom": 0.626, "dopants": {"Ce": {"effective_coordination_number": 5.78, "oxygen_bond_angstrom": 2.266, "share_of_its_oxygens_on_Si": 0.48, "share_of_its_oxygens_on_Hf": 0.55}, "Sc": {"effective_coordination_number": 3.93, "oxygen_bond_angstrom": 2.018, "share_of_its_oxygens_on_Si": 0.75, "share_of_its_oxygens_on_Hf": 0.12}}, "Si_O_Si_bridges": 38, "oxygens_on_one_Si": 21, "O_O_bonds": 0}, "structure_from_the_learned_potentials": {"cell_angstrom": [10.5, 10.5, 29.0], "elements": "O Si Si Si O O O Si O O O Si Si O Si O Si Si Si O Si O O Si O O O Si Si O O O O O Si O O Si O O Si O O O O Si O O Si O O O O Si O Si O O O Si Si O O Si O O O O O O O O Hf O O Hf O O O O Hf O O Hf Hf O Hf O O O Hf O Hf O O O O O Hf O Hf O O O Hf O O Hf O O Hf Hf O O Hf O O O O Hf Hf O O O O Hf O Hf O O Hf O O O Hf O O O Hf O Hf O O Hf O Sc Ce Ce O Ce O O O O Ce O Ce O O O Sc O Ce O O O O", "tags": "11100011111001000110111001011001110001011000001100101011000001110010000121212211121221122211111221212111221211112122221122111122221211222222112111111111111111111111111", "positions_angstrom": [[4.65, 5.362, 11.934], [6.186, 5.77, 11.761], [6.374, 7.357, 9.077], [1.159, 3.825, 5.852], [6.919, 7.622, 5.868], [6.469, 1.469, 6.089], [10.304, 4.048, 9.769], [10.437, 2.683, 10.683], [1.856, 5.564, 14.187], [7.138, 4.449, 12.101], [6.439, 9.54, 12.966], [8.874, 3.632, 6.177], [10.361, 4.846, 8.353], [6.958, 9.17, 20.251], [3.841, 4.795, 5.656], [1.033, 4.197, 7.439], [7.846, 0.888, 6.766], [7.163, 0.992, 9.797], [4.658, 9.862, 9.794], [4.77, 3.497, 5.257], [0.784, 4.686, 15.046], [10.049, 1.309, 9.87], [8.97, 2.023, 15.666], [8.081, 8.376, 6.751], [1.217, 0.791, 8.089], [1.412, 2.65, 11.374], [1.856, 8.238, 7.269], [7.507, 0.193, 12.596], [0.498, 0.037, 9.323], [8.982, 2.022, 6.471], [10.392, 9.069, 8.721], [9.308, 2.812, 11.928], [5.46, 8.473, 9.781], [6.516, 6.912, 12.867], [2.26, 1.358, 6.986], [3.602, 4.779, 7.255], [3.718, 9.927, 8.479], [7.665, 2.976, 11.76], [2.317, 4.683, 5.063], [9.63, 5.106, 15.259], [5.72, 8.784, 19.234], [7.567, 8.204, 8.311], [1.594, 2.268, 5.837], [10.159, 4.002, 5.226], [4.715, 6.122, 5.334], [6.066, 3.047, 6.14], [7.387, 8.116, 14.998], [5.593, 0.676, 9.693], [0.318, 7.854, 7.745], [0.245, 6.421, 8.518], [1.437, 10.255, 10.588], [8.157, 9.908, 6.21], [6.452, 7.436, 18.626], [4.162, 3.597, 8.197], [7.336, 2.554, 10.23], [6.203, 8.169, 13.853], [7.372, 3.883, 5.616], [3.384, 2.216, 7.798], [7.768, 0.681, 8.352], [3.17, 9.232, 7.103], [5.41, 7.195, 6.344], [3.92, 3.856, 9.742], [6.937, 1.805, 12.728], [0.732, 9.255, 14.832], [5.585, 6.609, 7.859], [2.811, 0.039, 6.21], [3.979, 9.957, 11.246], [9.612, 7.793, 6.624], [8.996, 4.578, 7.5], [4.389, 8.449, 6.412], [5.712, 3.369, 7.712], [6.693, 6.294, 10.268], [4.211, 0.101, 23.508], [9.86, 3.55, 18.066], [5.684, 0.102, 22.123], [3.234, 0.03, 19.831], [2.919, 8.859, 23.88], [8.204, 7.1, 21.929], [7.077, 1.887, 20.276], [7.452, 0.599, 18.09], [8.282, 3.784, 16.306], [8.207, 3.601, 21.93], [8.849, 8.714, 17.089], [4.212, 3.602, 23.511], [6.796, 5.354, 22.414], [1.823, 8.906, 20.192], [0.653, 5.227, 18.504], [5.679, 7.103, 22.121], [0.112, 1.851, 23.931], [0.112, 8.853, 23.933], [5.769, 1.792, 18.459], [9.661, 1.948, 20.112], [8.458, 3.594, 19.797], [2.11, 0.269, 18.165], [1.852, 5.368, 20.274], [2.958, 0.103, 21.922], [5.359, 8.85, 23.936], [9.455, 8.744, 19.822], [9.464, 3.601, 23.511], [4.884, 3.63, 18.489], [1.545, 5.356, 22.409], [5.114, 10.193, 18.561], [0.04, 10.426, 15.758], [4.02, 8.151, 17.394], [1.549, 1.854, 22.408], [0.428, 7.105, 22.118], [4.338, 5.66, 19.603], [6.799, 1.852, 22.416], [1.815, 1.682, 20.335], [9.988, 0.289, 18.329], [8.813, 7.05, 15.939], [8.445, 6.984, 19.69], [5.684, 3.603, 22.124], [7.091, 5.3, 20.088], [1.548, 8.854, 22.406], [0.433, 0.104, 22.117], [0.11, 5.353, 23.934], [5.357, 5.353, 23.937], [9.628, 5.322, 20.016], [3.404, 3.703, 19.827], [9.461, 7.102, 23.51], [8.21, 0.096, 21.93], [1.954, 3.512, 18.497], [7.497, 5.684, 16.804], [7.255, 3.444, 18.092], [8.496, 0.212, 19.789], [2.956, 3.604, 21.927], [9.466, 0.1, 23.51], [8.17, 5.354, 23.884], [8.172, 1.854, 23.885], [0.696, 1.876, 18.711], [2.916, 5.358, 23.88], [4.301, 1.766, 19.934], [1.315, 5.11, 16.542], [6.797, 8.852, 22.414], [2.952, 7.112, 21.924], [0.431, 3.604, 22.118], [2.92, 1.855, 23.879], [4.208, 7.104, 23.509], [5.36, 1.852, 23.936], [3.012, 7.12, 19.816], [1.039, 10.208, 13.536], [8.17, 8.852, 23.887], [5.894, 5.34, 18.145], [4.622, 1.626, 16.772], [3.281, 4.006, 11.542], [3.138, 6.638, 15.811], [8.139, 10.421, 16.016], [1.795, 6.982, 18.218], [0.462, 8.894, 18.103], [0.804, 3.126, 14.625], [10.272, 7.952, 14.808], [2.042, 8.759, 15.686], [6.624, 3.438, 15.284], [2.59, 0.644, 12.197], [9.713, 6.683, 17.953], [4.118, 9.912, 16.205], [8.752, 0.196, 13.613], [4.617, 5.526, 16.583], [7.812, 0.083, 10.998], [10.317, 1.448, 14.289], [3.901, 2.519, 12.654], [5.11, 2.201, 14.587], [4.394, 8.607, 20.175], [6.208, 0.278, 15.358], [4.758, 8.142, 14.603], [3.639, 0.567, 14.418]]}, "structure_after_r2SCAN": {"cell_angstrom": [10.5, 10.5, 29.0], "elements": "O Si Si Si O O O Si O O O Si Si O Si O Si Si Si O Si O O Si O O O Si Si O O O O O Si O O Si O O Si O O O O Si O O Si O O O O Si O Si O O O Si Si O O Si O O O O O O O O Hf O O Hf O O O O Hf O O Hf Hf O Hf O O O Hf O Hf O O O O O Hf O Hf O O O Hf O O Hf O O Hf Hf O O Hf O O O O Hf Hf O O O O Hf O Hf O O Hf O O O Hf O O O Hf O Hf O O Hf O Sc Ce Ce O Ce O O O O Ce O Ce O O O Sc O Ce O O O O", "tags": "11100011111001000110111001011001110001011000001100101011000001110010000121212211121221122211111221212111221211112122221122111122221211222222112111111111111111111111111", "positions_angstrom": [[4.658, 5.508, 11.904], [6.215, 5.802, 11.704], [6.388, 7.354, 9.055], [1.159, 3.825, 5.852], [6.919, 7.622, 5.868], [6.469, 1.469, 6.089], [10.295, 4.056, 9.77], [10.426, 2.683, 10.646], [1.947, 5.524, 13.647], [7.105, 4.447, 12.057], [6.439, 9.563, 12.784], [8.874, 3.632, 6.177], [10.361, 4.846, 8.353], [7.067, 9.336, 19.745], [3.841, 4.795, 5.656], [1.033, 4.197, 7.439], [7.846, 0.888, 6.766], [7.117, 1.034, 9.741], [4.677, 9.841, 9.77], [4.77, 3.497, 5.257], [0.884, 4.756, 14.617], [10.053, 1.301, 9.867], [9.034, 2.136, 15.281], [8.081, 8.376, 6.751], [1.217, 0.791, 8.089], [1.364, 2.664, 11.39], [1.856, 8.238, 7.269], [7.519, 0.203, 12.449], [0.502, 0.028, 9.305], [8.982, 2.022, 6.471], [10.392, 9.069, 8.721], [9.288, 2.815, 11.898], [5.492, 8.468, 9.775], [6.614, 6.925, 12.806], [2.26, 1.358, 6.986], [3.602, 4.779, 7.255], [3.718, 9.927, 8.479], [7.652, 2.998, 11.68], [2.317, 4.683, 5.063], [9.753, 5.207, 14.826], [5.706, 8.905, 18.758], [7.567, 8.204, 8.311], [1.594, 2.268, 5.837], [10.159, 4.002, 5.226], [4.715, 6.122, 5.334], [6.066, 3.047, 6.14], [7.498, 8.275, 14.791], [5.55, 0.709, 9.675], [0.318, 7.854, 7.745], [0.245, 6.421, 8.518], [1.5, 10.279, 10.522], [8.157, 9.908, 6.21], [6.624, 7.572, 18.245], [4.162, 3.597, 8.197], [7.327, 2.596, 10.155], [6.278, 8.225, 13.707], [7.372, 3.883, 5.616], [3.384, 2.216, 7.798], [7.768, 0.681, 8.352], [3.17, 9.232, 7.103], [5.41, 7.195, 6.344], [3.866, 3.899, 9.736], [6.933, 1.802, 12.61], [0.872, 9.398, 14.566], [5.585, 6.609, 7.859], [2.811, 0.039, 6.21], [4.019, 9.921, 11.228], [9.612, 7.793, 6.624], [8.996, 4.578, 7.5], [4.389, 8.449, 6.412], [5.712, 3.369, 7.712], [6.742, 6.284, 10.224], [4.33, 0.312, 23.047], [9.994, 3.749, 17.6], [5.802, 0.314, 21.662], [3.388, 0.25, 19.421], [3.037, 9.07, 23.42], [8.322, 7.312, 21.468], [7.196, 2.086, 19.845], [7.571, 0.828, 17.677], [8.422, 3.916, 15.928], [8.325, 3.813, 21.469], [8.946, 8.859, 16.792], [4.33, 3.813, 23.05], [6.914, 5.566, 21.954], [1.953, 9.105, 19.711], [0.801, 5.427, 18.084], [5.797, 7.314, 21.66], [0.231, 2.062, 23.47], [0.23, 9.064, 23.473], [5.892, 2.023, 18.111], [9.786, 2.152, 19.658], [8.614, 3.808, 19.375], [2.278, 0.45, 17.71], [1.995, 5.594, 19.803], [3.076, 0.314, 21.462], [5.478, 9.062, 23.475], [9.615, 8.93, 19.443], [9.582, 3.813, 23.05], [4.974, 3.835, 18.015], [1.663, 5.567, 21.948], [5.24, 10.456, 18.199], [0.159, 10.542, 15.488], [4.326, 8.319, 17.595], [1.667, 2.065, 21.947], [0.546, 7.316, 21.657], [4.499, 5.833, 19.248], [6.917, 2.063, 21.955], [1.929, 1.879, 19.87], [10.12, 0.457, 17.952], [8.972, 7.178, 15.624], [8.54, 7.229, 19.266], [5.802, 3.814, 21.663], [7.222, 5.479, 19.66], [1.666, 9.066, 21.946], [0.551, 0.315, 21.657], [0.228, 5.564, 23.473], [5.475, 5.564, 23.476], [9.762, 5.525, 19.564], [3.514, 3.94, 19.385], [9.58, 7.314, 23.05], [8.328, 0.307, 21.47], [2.073, 3.709, 18.04], [7.65, 5.832, 16.43], [7.378, 3.632, 17.711], [8.605, 0.38, 19.362], [3.074, 3.816, 21.466], [9.584, 0.311, 23.049], [8.288, 5.566, 23.424], [8.291, 2.066, 23.425], [0.814, 2.062, 18.255], [3.034, 5.569, 23.419], [4.421, 2.017, 19.553], [1.465, 5.295, 16.055], [6.915, 9.064, 21.953], [3.07, 7.323, 21.464], [0.549, 3.816, 21.658], [3.038, 2.066, 23.419], [4.327, 7.315, 23.048], [5.478, 2.063, 23.476], [3.236, 7.381, 19.314], [1.106, 10.329, 13.263], [8.288, 9.063, 23.426], [6.034, 5.514, 17.758], [4.654, 1.82, 16.43], [3.216, 4.233, 11.534], [3.181, 6.734, 15.343], [8.223, 10.537, 15.715], [1.964, 7.159, 17.72], [0.622, 9.075, 17.735], [0.91, 3.173, 14.364], [10.489, 8.045, 14.546], [2.218, 8.92, 15.401], [6.708, 3.621, 14.994], [2.701, 0.775, 12.015], [9.885, 6.863, 17.525], [4.191, 10.146, 15.952], [8.81, 0.194, 13.393], [4.677, 5.785, 16.209], [7.817, 0.099, 10.872], [10.376, 1.557, 13.931], [3.938, 2.719, 12.524], [5.188, 2.36, 14.334], [4.556, 8.899, 19.956], [6.202, 0.345, 15.133], [4.834, 8.2, 14.464], [3.683, 0.675, 14.168]]}, "run_times": ["melt and quench of 2 cells with the learned potential PET-MAD, 64 runs (167 atoms): 2,553 to 7,236 s each on 4 vCPUs (AMD EPYC, Intel Xeon).", "r²SCAN relaxation, 128 runs (167 atoms): 514 to 8,829 s each on 16 vCPUs (AMD EPYC, Intel Xeon).", "HSE06 single point, 4 runs (167 atoms): 463 to 1,348 s each on 16 vCPUs (AMD EPYC, Intel Xeon)."]}